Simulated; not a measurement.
{"formula": "SrMg6Sn2", "space_group": "P4/mmm", "property": "relaxed structure and formation energy", "method": {"name": "r²SCAN", "program": "dft", "known_error": "On alloys and other crystals with few anions or none in our tests, it missed measured formation enthalpies by 0.05 eV per atom and volumes by 1.5% on average. Its competing phases and elements may have used any of our builds. Put on one zero, their energies agreed within 0.13 meV per atom in nine of ten, but about one magnetic run in fifty ended in another state."}, "notes": ["A learned potential took the relaxation's first steps, and DFT finished it. No distortion of lower symmetry was looked for, except any that an order of spins or orbitals brings, so the crystal may be unstable against one.", "The values with spin–orbit coupling rest on a further run, with no atom moved. All the others leave it out.", "The hull is built from a list of measured and predicted phases of these elements, in the same method. Most of those were relaxed by a learned potential and then loosely by DFT, which in a few left the potential's cell as it was.", "The states at the Fermi level are averaged over about 0.1 eV.", "A label such as Mg1 counts that element's sites, in the structure's order.", "The formation energy is relative to fcc Sr (ferromagnetic in r²SCAN, unlike the real metal; the moments lower that metal by about 8 meV per Sr atom), hcp Mg and grey Sn.", "Our list of phases has no other structure of this formula, so none was compared.", "r²SCAN puts grey tin, the reference for Sn, about 0.1 eV per atom too far below white tin, the metal (against the real difference in Mehl et al., arXiv:2010.07168). So a metal's formation energy can be about 0.1 eV too high for each Sn atom, as our fit to measured intermetallics also finds, with a wide scatter. That changes its energy above the hull only where elemental Sn is a competing phase."], "values": {"formation_energy_eV_per_atom": -0.261, "energy_above_hull_meV_per_atom": 49, "cohesive_energy_eV_per_atom": 2.33, "band_gap_eV": 0.0, "states_at_fermi_level_per_eV_per_atom": 0.3, "unenhanced_sommerfeld_coefficient_mJ_per_K2_per_mol_of_atoms": 0.7, "density_g_per_cm3": 3.37, "volume_Å3_per_atom": 25.8, "magnetic_order": "none", "formation_energy_with_spin_orbit_eV_per_atom": -0.262, "band_gap_with_spin_orbit_eV": 0.0, "states_at_fermi_level_with_spin_orbit_per_eV_per_atom": 0.3, "dimensions_of_bonding": 3, "is_polar": false, "nearest_neighbours_Å": {"Mg–Sn": 2.9, "Mg–Mg": 3.18, "Sr–Sn": 3.6}, "neighbours": {"Sr": "8 Sn at 3.60 Å and 8 Mg at 3.96 Å", "Mg1": "12 Mg (8 at 3.18 and 4 at 3.28 Å) [cuboctahedron]", "Mg2": "12 Mg (8 at 3.18 and 4 at 3.28 Å) [cuboctahedron]", "Mg3": "2 Sn at 2.90 Å, 8 Mg (4 at 3.18 and 4 at 3.28 Å) and 2 Sr at 3.96 Å", "Sn": "4 Mg at 2.90 Å, 1 Sn at 2.96 Å and 4 Sr at 3.60 Å"}, "lowest_mixture_of_other_formulas": [{"formula": "Mg2Sn", "space_group": "Fm-3m", "share_of_atoms": 0.333, "formation_energy_eV_per_atom": -0.26, "structure_is_from": "the Materials Project"}, {"formula": "SrMgSn", "space_group": "Pnma", "share_of_atoms": 0.333, "formation_energy_eV_per_atom": -0.667, "structure_is_from": "the Materials Project"}, {"formula": "Mg", "share_of_atoms": 0.333}], "energy_above_that_mixture_meV_per_atom": 49}, "structure": {"cell": {"a": 4.643, "c": 10.774}, "sites": [["Sr", "1a", 0, 0, 0], ["Mg", "1b", 0, 0, 0.5], ["Mg", "1d", 0.5, 0.5, 0.5], ["Mg", "4i", 0, 0.5, 0.2982], ["Sn", "2h", 0.5, 0.5, 0.1372]], "relaxed_in": "r²SCAN", "before_relaxation": {"source": "a calculated one from the Alexandria database", "space_group": "P4/mmm", "cell": {"a": 4.619, "c": 11.029}, "sites": [["Sr", "1a", 0, 0, 0], ["Mg", "1b", 0, 0, 0.5], ["Mg", "1d", 0.5, 0.5, 0.5], ["Mg", "4i", 0, 0.5, 0.2995], ["Sn", "2h", 0.5, 0.5, 0.1339]]}}, "notes_on_the_results": {"notes": ["The relaxed crystal is itself among the listed phases, one from Alexandria.", "No moments survive from a start with parallel spins."]}, "run_times": {"relaxation_and_ground_state": ["The learned potential PET-MAD, first guess at the structure, which DFT may not use (9 atoms): 13 s on 4 vCPUs (AMD EPYC).", "r²SCAN single point, 4 runs (9 atoms): from 7 s (144 k-points, light settings) to 17 s (144 k-points, spin-polarised, light settings) on 4 vCPUs (AMD EPYC), summing to 46 s.", "r²SCAN relaxation, 2 runs (9 atoms): 9 s (192 k-points, 5 steps) and 10 s (384 k-points, 4 steps) on 16 vCPUs (AMD EPYC).", "r²SCAN single point with band energies (9 atoms, 196 k-points, bands at 111 k-points): 7 s on 16 vCPUs (AMD EPYC).", "r²SCAN single point with density of states (9 atoms, 147 k-points, 1,176-point k-mesh for the density of states): 11 s on 16 vCPUs (AMD EPYC).", "r²SCAN+SOC single point with density of states (9 atoms, 147 k-points, 1,176-point k-mesh for the density of states): 18 s on 16 vCPUs (AMD EPYC).", "Together these used 19 vCPU-minutes."]}}